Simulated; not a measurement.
{"formula": "MgZn3O4", "space_group": "Pmn2_1", "property": "point defect", "of": {"defect": "Cl on O's site", "site": ["O", "2a", 0, 0.1657, 0.6195]}, "method": {"name": "r²SCAN supercell at one k-point, searched from several starting structures in PBEsol, corrected for its size, and set against HSE06's band edges", "program": "VASP 6.6.1, with our DFT code for the band edges and the permittivity, and pydefect 0.10.1 for the correction", "known_error": "Twenty donors' levels were 0.15 eV from measured ones on average, but the seven deeper than 0.1 eV were 0.4 off and the worst 1.4; formation energies were 0.5 eV off for Schottky and Frenkel pairs, nearly all in halides, and a like calculation of neutral oxygen vacancies was 0.8 eV off."}, "notes": ["Charges from +1 to −1 were calculated, in a supercell of 64 atoms whose images lie 10.0 Å apart. There, at one mean-value k-point, away from Γ, VASP relaxed nine defect structures with PBEsol, and then, with r²SCAN, the best at each charge that the defect held. A relaxation stops, often at its first step in the second functional, once it is predicted to gain under 4 meV more in the first or 8 meV in the second, and that gain is counted. One that runs out of steps may have up to 50 meV left. The size correction (after Kumagai and Oba) uses a static permittivity of 7.6 to 8.5 by axis. Of three sites it is on the one that is lowest at a charge of +1, by 0.13 and 0.20 eV in PBEsol. Its other charges were started only there, and on another site its levels may differ.", "The remaining notes are on the crystal's structure and ground state.", "The gap of an oxide of Zn, Cd, In or tetravalent Sn in r²SCAN is often half the real one."], "caution": "Some of these results are doubtful; see the notes after them.", "values": {"host_band_gap_eV": 3.2, "stable_charges": [1, 0], "transition_levels": [{"charges": "+1/0", "above_valence_band_eV": 3.15, "below_conduction_band_eV": 0.06, "kind": "shallow donor"}], "formation_energy_with_fermi_level_at_valence_band_top_eV": {"+1": -1.79, "0": 1.36}, "formation_energy_with_fermi_level_in_mid_gap_eV": -0.18, "growth_for_these_energies": {"favours_the_defect": "most", "chemical_potentials_from_elements_at_0_K_eV": {"Cl": -2.07, "O": -3.27}, "in_equilibrium_with": ["the phases into which the crystal would decompose, in its place", "elemental Zn", "solid MgO from the Materials Project", "solid ZnCl₂ from the Materials Project"]}}, "structure": {"cell": {"a": 6.486, "b": 5.617, "c": 5.187}, "sites": [["Mg", "2a", 0, 0.1659, 0], ["Zn", "2a", 0, 0.8307, 0.4997], ["Zn", "4b", 0.2499, 0.3342, 0.5], ["O", "2a", 0, 0.1657, 0.6195], ["O", "2a", 0, 0.8339, 0.1175], ["O", "4b", 0.2487, 0.3326, 0.1178]], "relaxed_in": "r²SCAN", "starting_structure": "a calculated one from the Alexandria database"}, "ground_state": {"method": "r²SCAN", "program": "our DFT code", "energy_above_hull_meV_per_atom": 24, "magnetic_order": "none"}, "notes_on_the_results": {"notes": ["Aligned by the mean electrostatic potential, HSE06's valence-band top lies 0.92 eV below r²SCAN's, and its conduction-band bottom 0.34 eV above r²SCAN's, whose gap is 1.95 eV with the supercell's settings. Unless it is said below, a deep level stays put while those edges move, so its depth changes by that edge's shift.", "The level (+1/0) is shallow: no deeper state of its electron was found by a search that began in PBEsol, and a hydrogen-like model with a calculated band mass of 0.27 free-electron masses binds it by roughly 0.058 eV.", "At a charge of +1, it has 3 Zn at 2.36 to 2.39 Å and 1 Mg at 2.47 Å, where O had 1 Mg at 1.97 Å and 3 Zn at 1.98 Å.", "These energies put the crystal 24 meV per atom above its competing phases of other formulas, which is within the functional's error, so it is taken as level with them, which narrows the chemical potentials' range or fixes them.", "At a charge of −1 the extra electrons spread widely from each of the search's usual starting structures that settled in PBEsol, whose conduction band lies too low. So three distorted starting structures were relaxed again at a k-point where that band lies 1.08 eV higher. None gave a settled structure with those electrons localised in the gap. A DX centre isn't ruled out.", "Cl₂ and O₂ are taken as no richer than at 1000 K and 1 bar, and all else is at 0 K. With the Fermi level less than 1.79 eV above the valence-band top its energy is below zero, so it would form until it had pushed the Fermi level back.", "Only the nearest neighbours are listed, so longer bonds may be left out. HSE06 often makes so wide a gap too narrow, by a few tenths of an eV or, in the widest, by over 2 eV, so levels may lie further from one edge or both than is given, and one just inside the true gap may be missed. The edges' error also passes into the formation energies of charged states, and of those with a shallow or localised carrier."]}, "run_times": {"this_property": ["Our DFT code, r²SCAN single point (16 atoms, 48 k-points): 11 s on 4 vCPUs (AMD EPYC).", "Our DFT code, HSE06 single point with band energies (16 atoms, 54 k-points, bands at 1 k-point): 48 s on 16 vCPUs (AMD EPYC).", "Our DFT code, r²SCAN single point with band energies (16 atoms, 108 k-points, bands at 4 k-points): 14 s on 4 vCPUs (AMD EPYC).", "Our DFT code, r²SCAN DFPT Γ-point phonons, permittivity and Born charges with their ground state (16 atoms, 96 k-points, further k-points of its own for the field's response): 77 s on 16 vCPUs (AMD EPYC).", "pydefect, finite-size charge corrections, 8 runs: 2 to 3 s each on 4 vCPUs (AMD EPYC), summing to 17 s.", "Its runs, timed or not, include those on the perfect crystal, and any on an element, but not those behind its hull of competing phases."]}}